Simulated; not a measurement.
{"formula": "Mg2OS", "space_group": "Pmmn", "property": "relaxed structure and formation energy", "method": {"name": "r²SCAN", "program": "dft", "known_error": "On compounds other than oxides and halides in our tests, it missed measured formation enthalpies by 0.06 eV per atom and volumes by 1.6% on average. Its competing phases and elements may have used any of our builds. Put on one zero, their energies agreed within 0.13 meV per atom in nine of ten, but about one magnetic run in fifty ended in another state."}, "notes": ["A learned potential took the relaxation's first steps, and DFT finished it. No distortion of lower symmetry was looked for, except any that an order of spins or orbitals brings, so the crystal may be unstable against one.", "The hull is built from a list of measured and predicted phases of these elements, in the same method. Most of those were relaxed by a learned potential and then loosely by DFT, which in a few left the potential's cell as it was.", "A label such as Mg1 counts that element's sites, in the structure's order.", "The formation energy is relative to hcp Mg, O₂ molecules and orthorhombic S₈.", "Our list of phases has no other structure of this formula, so none was compared.", "The gap in r²SCAN is typically 20 to 30% too narrow, by our tests."], "structure": {"origin_choice": 2, "cell": {"a": 3.526, "b": 3.994, "c": 7.872}, "sites": [["Mg", "2a", 0.25, 0.25, 0.1596], ["Mg", "2b", 0.25, 0.75, 0.4419], ["O", "2a", 0.25, 0.25, 0.4185], ["S", "2a", 0.25, 0.25, 0.8363]], "relaxed_in": "r²SCAN", "before_relaxation": {"source": "a calculated one from the Alexandria database", "space_group": "Pmmn", "origin_choice": 2, "cell": {"a": 3.553, "b": 4.037, "c": 7.924}, "sites": [["Mg", "2a", 0.25, 0.25, 0.1585], ["Mg", "2b", 0.25, 0.75, 0.4411], ["O", "2a", 0.25, 0.25, 0.418], ["S", "2a", 0.25, 0.25, 0.837]]}}, "values": {"formation_energy_eV_per_atom": -2.257, "energy_above_hull_meV_per_atom": 68, "cohesive_energy_eV_per_atom": 4.56, "band_gap_eV": 3.94, "gap_is_direct": true, "least_direct_gap_eV": 3.94, "density_g_per_cm3": 2.9, "volume_Å3_per_atom": 13.86, "magnetic_order": "none", "dimensions_of_bonding": 3, "is_polar": false, "nearest_neighbours_Å": {"Mg–O": 2.01, "Mg–S": 2.55}, "neighbours": {"Mg1": "1 O at 2.04 Å and 5 S (1 at 2.55 and 4 at 2.66 Å) [MgOS₅ octahedron, angles 83 to 97°]", "Mg2": "4 O (2 at 2.01 and 2 at 2.08 Å), 2 S at 2.81 Å and 4 Mg at 2.82 Å [MgO₄S₂ octahedron, angles 78 to 116°]", "O": "5 Mg (2 at 2.01, 1 at 2.04 and 2 at 2.08 Å)", "S": "7 Mg (1 at 2.55, 4 at 2.66 and 2 at 2.81 Å)"}, "lowest_mixture_of_other_formulas": [{"formula": "MgO", "space_group": "Fm-3m", "share_of_atoms": 0.5, "formation_energy_eV_per_atom": -2.973, "structure_is_from": "the Materials Project"}, {"formula": "MgS", "space_group": "Fm-3m", "share_of_atoms": 0.5, "formation_energy_eV_per_atom": -1.677, "structure_is_from": "the Materials Project"}], "energy_above_that_mixture_meV_per_atom": 68}, "notes_on_the_results": {"notes": ["Through its 1 O and 5 S, Mg1 shares faces with 2 Mg, edges with 8 Mg, and corners with 12 Mg (Mg–O/S–Mg 115 to 179°). Through its 4 O and 2 S, Mg2 shares faces with 2 Mg, edges with 6 Mg, and corners with 10 Mg (Mg–O/S–Mg 115 to 169°).", "The relaxed crystal is itself among the listed phases, one from Alexandria.", "No moments survive from a start with parallel spins.", "The band gap is direct, at Γ. The valence bands are as high at the zone-boundary point k = (0, 0, 0.5), to within 0.01 eV. Here k is in the reciprocal axes of the conventional cell."]}, "run_times": {"relaxation_and_ground_state": ["The learned potential PET-MAD, first guess at the structure, which DFT may not use (8 atoms): 13 s on 4 vCPUs (AMD EPYC).", "r²SCAN single point, 2 runs (8 atoms): 6 s (80 k-points, spin-polarised) and 8 s (336 k-points) on 4 vCPUs (AMD EPYC).", "r²SCAN relaxation (8 atoms, 80 k-points, 6 steps): 9 s on 4 vCPUs (AMD EPYC).", "r²SCAN single point with band energies, 2 runs (8 atoms, 80 k-points): 5 s (bands at 8 k-points) and 9 s (bands at 111 k-points) on 4 vCPUs (AMD EPYC).", "Together these used 3.3 vCPU-minutes."]}}